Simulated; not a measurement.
{"formula": "Sr2LaUS6", "space_group": "P2_1/c", "property": "band gap", "method": {"name": "HSE06, without phonons or spin–orbit coupling", "program": "dft", "known_error": "We have no test on such magnets, and in our tests on four magnetic dioxides of actinides HSE06 missed the measured gap by 0.3 eV on average."}, "notes": ["Whether the gap is direct is judged in the zone of the magnetic cell, which is twice as large as the crystal's primitive cell and folds its bands.", "Spin–orbit coupling, which is left out, splits a partly filled f shell, and may change this gap markedly.", "The remaining notes are on the crystal's structure and ground state.", "A partly filled 5f shell has several states in r²SCAN, and a calculation can end in one that is up to 0.1 eV per atom above the lowest, with another gap and another ranking of the magnetic orders.", "The ground state's moments on uranium are the spins alone, without the orbital moments that spin–orbit coupling brings. The real moments on uranium, and their order, may be quite different, or they may vanish.", "r²SCAN puts the filled 5f levels of uranium too high and the empty ones too low, so the real gap may be much wider than r²SCAN's.", "r²SCAN+rVV10 can choose the wrong magnetic order, or give one to a crystal that really has none."], "caution": "The crystal's structure or ground state is in some doubt; see the notes after the results.", "structure": {"cell": {"a": 6.975, "b": 7.542, "c": 12.352, "beta": 124.11}, "sites": [["Sr", "4e", 0.2791, 0.0832, 0.75], ["La", "2a", 0, 0, 0], ["U", "2d", 0.5, 0, 0.5], ["S", "4e", 0.1348, 0.0471, 0.2624], ["S", "4e", 0.2606, 0.6811, 0.0634], ["S", "4e", 0.3969, 0.2037, 0.0695]], "relaxed_in": "r²SCAN+rVV10", "starting_structure": "a calculated one from the Alexandria database"}, "values": {"band_gap_eV": 2.62, "gap_type": "direct", "least_direct_gap_eV": 2.62, "band_gap_with_spin_orbit_eV": null}, "ground_state": {"method": "r²SCAN+rVV10", "program": "dft", "energy_above_hull_meV_per_atom": 41, "band_gap_eV": 1.45, "band_gap_with_spin_orbit_eV": 1.22, "magnetic_order": "antiferromagnetic"}, "notes_on_the_results": {"notes": ["HSE06 with spin–orbit coupling isn't set up here for magnets. The change that the coupling makes in r²SCAN+rVV10 would leave a gap of 2.39 eV, but what it does to this partly filled shell there needn't hold in HSE06.", "The remaining notes are on the crystal's structure and ground state.", "The ground state's band edges weren't searched for again with spin–orbit coupling, so its gap with that may be too wide."]}, "run_times": {"this_property": ["HSE06 single point with band energies, 2 runs (40 atoms, 9 k-points, bands at 7 k-points, spin-polarised): 17 to 28 min each on 32 vCPUs (Intel Xeon).", "PBEsol+U single point, 2 runs (40 atoms, 4 k-points, spin-polarised): 86 s to 2.0 min each on 4 vCPUs (Intel Xeon).", "PBEsol+U search for the lowest filling of the orbitals (40 atoms, 4 k-points, spin-polarised, light settings): 88 s on 4 vCPUs (Intel Xeon).", "Together these used 24 vCPU-hours."]}}